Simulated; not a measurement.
{"series": "H replaced by Cl (2 for each (1×1) cell), on H-ended (110) faces of the class: group IV", "what_changes": "the material, and with it the slab's cell and thickness", "about": "These values are gathered from the members' own records, and the series may have further members that aren't given here. A pair of members is compared in the methods that have both. The methods disagree on it if two put it in opposite orders, each by more than any stated margin, and it's otherwise too close to tell if one is within that margin. Signs are counted likewise. A percentage is null where the mean size is within the margin. Agreement between methods doesn't show that they're right.", "quantities": [{"quantity": "the mean energy of H(surface) + HCl(g) → Cl(surface) + H₂(g), in eV", "methods_and_checks": ["r²SCAN+rVV10, on the lowest structures that a search on learned potentials and DFT's relaxations found. A mean or a change counts from the starting surface. RPBE, rev-vdW-DF2 and HSE06 are single points on the r²SCAN+rVV10 structures and lattice, and of those only rev-vdW-DF2 has dispersion. The cell keeps the untreated lattice, so a modified layer can be strained. Energies have no zero-point, thermal or spin–orbit terms, and none is a barrier. Against measurements, r²SCAN+rVV10 overbound atoms on metals by a mean 12% of their bonds (28% for halogens), where RPBE erred by 5%, and its shifts of levels were off by 38%. Both missed our marks. No binding energy was checked on a semiconductor."], "members": [{"member": "Ge(110), with one H on each top Ge atom, at 8.8 per nm²", "note": "The added atoms lie on the surface, and break none of its back bonds.", "r²SCAN+rVV10": -0.49, "RPBE": -0.17, "rev-vdW-DF2": -0.49, "HSE06": -0.23}, {"member": "Si(110), with one H on each top Si atom, at 9.6 per nm²", "note": "The added atoms lie on the surface, and break none of its back bonds.", "r²SCAN+rVV10": -0.62, "RPBE": -0.26, "rev-vdW-DF2": -0.61, "HSE06": -0.37}], "agreement": {"margin": 0.03, "all methods": {"on_each_member's_sign": {"agree": 2, "disagree": 0}, "on_each_pair's_order": {"agree": 1, "disagree": 0}}, "RPBE against r²SCAN+rVV10": {"on_each_member's_sign": {"agree": 2, "disagree": 0}, "on_each_pair's_order": {"agree": 1, "disagree": 0}, "mean_difference": 0.34, "mean_absolute_difference_as_percent_of_the_mean_size": 61.3, "mean_absolute_difference_in_changes_between_members_as_percent_of_their_mean_size": 30.8}, "rev-vdW-DF2 against r²SCAN+rVV10": {"on_each_member's_sign": {"agree": 2, "disagree": 0}, "on_each_pair's_order": {"agree": 1, "disagree": 0}, "mean_difference": 0.005, "mean_absolute_difference_as_percent_of_the_mean_size": 0.9, "mean_absolute_difference_in_changes_between_members_as_percent_of_their_mean_size": 7.7}, "HSE06 against r²SCAN+rVV10": {"on_each_member's_sign": {"agree": 2, "disagree": 0}, "on_each_pair's_order": {"agree": 1, "disagree": 0}, "mean_difference": 0.255, "mean_absolute_difference_as_percent_of_the_mean_size": 45.9, "mean_absolute_difference_in_changes_between_members_as_percent_of_their_mean_size": 7.7}}}, {"quantity": "the rise of the vacuum level over the slab's inside, in eV", "methods_and_checks": ["r²SCAN+rVV10, on the lowest structures that a search on learned potentials and DFT's relaxations found. A mean or a change counts from the starting surface. RPBE, rev-vdW-DF2 and HSE06 are single points on the r²SCAN+rVV10 structures and lattice, and of those only rev-vdW-DF2 has dispersion. The cell keeps the untreated lattice, so a modified layer can be strained. Energies have no zero-point, thermal or spin–orbit terms, and none is a barrier. Against measurements, r²SCAN+rVV10 overbound atoms on metals by a mean 12% of their bonds (28% for halogens), where RPBE erred by 5%, and its shifts of levels were off by 38%. Both missed our marks. No binding energy was checked on a semiconductor."], "members": [{"member": "Ge(110), with one H on each top Ge atom, at 8.8 per nm²", "r²SCAN+rVV10": 1.85, "RPBE": 1.73, "rev-vdW-DF2": 1.74, "HSE06": 1.93}, {"member": "Si(110), with one H on each top Si atom, at 9.6 per nm²", "r²SCAN+rVV10": 1.23, "RPBE": 1.13, "rev-vdW-DF2": 1.17, "HSE06": 1.33}], "agreement": {"margin": 0.03, "all methods": {"on_each_member's_sign": {"agree": 2, "disagree": 0}, "on_each_pair's_order": {"agree": 1, "disagree": 0}}, "RPBE against r²SCAN+rVV10": {"on_each_member's_sign": {"agree": 2, "disagree": 0}, "on_each_pair's_order": {"agree": 1, "disagree": 0}, "mean_difference": -0.11, "mean_absolute_difference_as_percent_of_the_mean_size": 7.1, "mean_absolute_difference_in_changes_between_members_as_percent_of_their_mean_size": 3.2}, "rev-vdW-DF2 against r²SCAN+rVV10": {"on_each_member's_sign": {"agree": 2, "disagree": 0}, "on_each_pair's_order": {"agree": 1, "disagree": 0}, "mean_difference": -0.085, "mean_absolute_difference_as_percent_of_the_mean_size": 5.5, "mean_absolute_difference_in_changes_between_members_as_percent_of_their_mean_size": 8.1}, "HSE06 against r²SCAN+rVV10": {"on_each_member's_sign": {"agree": 2, "disagree": 0}, "on_each_pair's_order": {"agree": 1, "disagree": 0}, "mean_difference": 0.09, "mean_absolute_difference_as_percent_of_the_mean_size": 5.8, "mean_absolute_difference_in_changes_between_members_as_percent_of_their_mean_size": 3.2}}}]}